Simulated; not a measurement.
{"formula": "Mg2SiO4", "space_group": "Cmc2_1", "property": "piezoelectric response", "method": {"name": "r²SCAN, from the Berry phases and stresses of strained cells, the Born charges and the vibrations at Γ, at 0 K", "program": "dft", "known_error": "In our tests of r²SCAN on three crystals like wurtzite, d₃₃ was 2 to 20% from the measured one, and a soft crystal's coefficients, or those whose electrons' and atoms' parts largely cancel, can be much further off."}, "notes": ["The coefficients are the independent ones of one domain, in Voigt's notation, with x along a and y in the plane of a and b. e is for a held strain, and d for a free crystal. Both change sign in the inverted crystal.", "The remaining notes are on the crystal's structure and ground state.", "The gap in r²SCAN is typically 20 to 30% too narrow, by our tests."], "values": {"largest_longitudinal_e_C_per_m2": 1.06, "largest_longitudinal_d_pC_per_N": 3.3, "largest_shear_d_pC_per_N": 8.2, "size_of_hydrostatic_d_pC_per_N": 4.5, "largest_longitudinal_g_mV_m_per_N": 27.8, "largest_thickness_coupling_k2_percent": 2.4, "largest_shear_thickness_coupling_k2_percent": 3.8, "largest_clamped_film_e31f_C_per_m2": 1.83, "largest_harvesting_figure_GPa": 20.5, "e_C_per_m2": {"e15": 0.57, "e24": 0.52, "e31": 0.61, "e32": 1.78, "e33": -0.14}, "d_pC_per_N": {"d15": 8.2, "d24": 3.6, "d31": 1.3, "d32": 5.7, "d33": -2.5}, "elastic_constants_GPa": {"C11": 486, "C12": 32.8, "C13": 83.6, "C22": 360, "C23": 129, "C33": 387, "C44": 146, "C55": 69.4, "C66": 44.6}}, "structure": {"cell": {"a": 2.765, "b": 9.376, "c": 9.366}, "sites": [["Mg", "4a", 0, 0.1091, 0], ["Mg", "4a", 0, 0.3613, 0.169], ["Si", "4a", 0, 0.373, 0.8143], ["O", "4a", 0, 0.0061, 0.253], ["O", "4a", 0, 0.2477, 0.361], ["O", "4a", 0, 0.2946, 0.642], ["O", "4a", 0, 0.4548, 0.9776]], "relaxed_in": "r²SCAN", "starting_structure": "a calculated one from the Materials Project"}, "ground_state": {"method": "r²SCAN", "program": "dft", "energy_above_hull_meV_per_atom": 208, "magnetic_order": "none"}, "notes_on_the_results": {"notes": ["The longitudinal e is largest in size along (x, y, z) = (0.00, 0.83, 0.56), at +1.06 C/m². Of that, +0.04 comes from the electrons with the atoms held, and +1.02 from the atoms' shifts.", "A plate's most nearly longitudinal thickness vibration has a coupling k² of up to 2.4%, with the plate's normal along (x, y, z) = (0.00, 0.86, 0.51). Along it, the static permittivity with the cell held is 12.7, and the stiffness against stretching is 385 GPa. A shear thickness vibration's k² is up to 3.8%, with the normal along (x, y, z) = (0.00, 0.57, 0.82). Its motion is along (x, y, z) = (0.00, 0.81, −0.58), with an e of 0.83 C/m² in size and a stiffness at zero field of 126 GPa. The static permittivity along that normal is 15.9.", "In a film that its substrate holds in the plane, the transverse coefficient e₃₁,f, which is the charge on its faces for a stretch in the plane, is up to 1.83 C/m² in size, with the film's normal along c. With that normal, e₃₁,f is +1.83 C/m² for a stretch along (x, y, z) = (0.00, 1.00, 0.00), against +0.64 for one across that. Of the +1.83, +0.02 comes from the electrons with the atoms held, and +1.81 from the atoms' shifts. The harvesting figure e₃₁,f²/ε is up to 20.5 GPa, with the normal along c, where the film's relative permittivity is 18.4.", "In size, the largest longitudinal d is 3.3 pC/N, along (x, y, z) = (0.86, 0.00, 0.51). The largest voltage coefficient g of a plate with electrodes on its faces, which is d over the free crystal's permittivity, both along its normal, is 27.8 mV m/N, along (x, y, z) = (0.00, 0.89, 0.45). The largest shear coefficient of any cut is 8.2 pC/N in size, with the field along a, and the shear in a plane that contains the field. The hydrostatic coefficient, which is the polarisation that an equal pressure on all sides gives, is 4.5 pC/N in size. For a field along the polar axis, in whichever sense gives the larger result, the least of the three principal strain coefficients is −2.5 pC/N.", "The remaining notes are on the crystal's structure and ground state.", "The crystal lies 208 meV per atom above another structure of this formula, a measured one (COD 9014297) in space group Pnma."]}, "run_times": {"this_property": ["r²SCAN DFPT Γ-point phonons, permittivity and Born charges with their ground state (14 atoms, 80 k-points, further k-points of its own for the field's response): 29 s on 16 vCPUs (AMD EPYC).", "r²SCAN single point with Berry-phase polarisation, 7 runs (14 atoms, 243 k-points): 40 to 69 s each on 4 vCPUs (AMD EPYC), summing to 6.1 min.", "Together these used 32 vCPU-minutes."]}}